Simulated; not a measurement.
{"title": "Co-reactant's ligand exchange, on α-cristobalite SiO₂(101) with 4.9 single silanols per nm²: first Y(MeCp)₃ binds at O–H and loses MeCp as MeCpH; and in this step H₂O replaces the grafted group's MeCp with OH, releasing MeCpH", "sort": "co-reactant's ligand exchange", "process": "Steps of this sort occur in a co-reactant's half-cycle of atomic layer deposition. These molecules and this surface are one of many combinations that were calculated for comparison, and need not be a working process.", "equation": "O–Y(MeCp)₂* + H₂O → O–Y(MeCp)(OH)* + MeCpH", "notation": "A star marks what is bound to the surface. The atoms before a grafted atom count the surface's hydrogens that its ligands have taken, and it may be bonded to more. MeCp is methylcyclopentadienyl.", "surface": "α-cristobalite SiO₂(101) with 4.9 single silanols per nm², carrying the product of O–H* + Y(MeCp)₃ → O–Y(MeCp)₂* + MeCpH. Its Y atom is bonded to one O and one OH of the face's own", "molecules": ["Y(MeCp)₃, tris(methylcyclopentadienyl)yttrium", "H₂O, water", "MeCpH, 1-methylcyclopentadiene"], "series": [{"series": "on several surfaces: first Y(MeCp)₃ binds at X–H and loses MeCp as MeCpH; and in this step H₂O replaces the grafted group's MeCp with OH, releasing MeCpH", "what_changes": "the surface", "here": "α-cristobalite SiO₂(101) with 4.9 single silanols per nm²"}, {"series": "on α-cristobalite SiO₂(101) with 4.9 single silanols per nm²: first M(MeCp)₃ binds at O–H and loses MeCp as MeCpH; and in this step H₂O replaces the grafted group's MeCp with OH, releasing MeCpH", "what_changes": "the central atom M", "here": "Y"}, {"series": "on α-cristobalite SiO₂(101) with 4.9 single silanols per nm²: first YL₃ binds at O–H and loses L as HL; and in this step H₂O replaces the grafted group's L with OH, releasing HL", "what_changes": "the ligand L", "here": "MeCp"}, {"series": "on α-cristobalite SiO₂(101) with 4.9 single silanols per nm²: first Y(MeCp)₃ binds at O–H and loses MeCp as MeCpH; and in this step H₂O replaces the grafted group's MeCp with OH, releasing MeCpH, with or without a helper, whose own adsorption counts in energies from the gas", "what_changes": "the helping molecule", "here": "none"}], "method": {"slab": "The slab was cut from the bulk crystal, with two sheets of tetrahedra. Its lowest layers are held at the bulk's places, and their cut bonds are capped with H. Its top was annealed with the learned potential PET-MAD-S 1.6, and r²SCAN+rVV10 then chose among several forms. The cell has r²SCAN+rVV10's own lattice constants. For this record DFT relaxed all but the 40 held atoms of the slab's 138 (YSi₃₂C₁₂H₂₉O₆₄), in a periodic cell of 12.86 by 12.86 Å at 99° (1.63 nm²) that is 27.5 Å high. Any DFT that went into making the slab beforehand, as for its lattice constants, was done in our DFT code, another plane-wave PAW code.", "dft": "Plane-wave PAW DFT in VASP 6.6.1, with a cutoff of 500 eV, the Γ point alone, Gaussian smearing of 0.01 eV and a dipole correction. Each gas is one molecule in a box, at the same cutoff. The PAW datasets are VASP's C_GW_new, H_GW, O_GW_new, Si and Y_sv, whose projectors are applied in real space on slabs. Structures were converged on r²SCAN+rVV10's own forces, to 0.03 eV/Å unless a doubt says otherwise, by our optimiser, in which a learned potential only chooses the next point. Each energy is then a single point from a fresh start, with its total moment held at a whole number. Where a closed shell on a slab had orbitals that polarise easily, or a narrow gap, a start with opposed moments was tried too, and a triplet if that won, if the gap was narrow or, in r²SCAN+rVV10, if one atom had filled and empty levels close together. A molecule with a small gap was tried at other total moments. Other methods began from r²SCAN+rVV10's moments, and on a slab kept an open shell's total. The lowest state is given, and that search can miss a lower one. The values in HSE06-D3(BJ), rev-vdW-DF2 and RPBE are such single points on r²SCAN+rVV10's structures, and not those methods' own minima or saddles. RPBE has no dispersion term, so can put a state that dispersion binds, as it does a large adsorbed molecule, far too high. Short launches in RPBE start each run, seed its spins, and print the charges of r²SCAN+rVV10's orbitals, which they then hold still. Their energies and forces, of which VASP can warn, aren't used.", "search": "Paths were searched with the potential PET-MAD (PET-MAD-S 1.6, learned from r²SCAN without spin), with D3(BJ) added. From 9 choices of reacting atoms it relaxed 208 poses with the bonds half made, tried to climb from 32 of them to saddles, and drove the bonds from 20 other starts, and found 38 paths, repeats included. The choices were of these sorts: at the grafted Y, with the molecule's hydrogen going straight to the MeCp; at the grafted Y, with the molecule's proton passed on by an OH bonded to one Si; at the grafted Y, with the molecule's proton passed on by an OH bonded to one Si and one Y. A second learned potential made 156 further searches for saddles and relaxed 200 poses of the adsorbed gas. The path that is given began as the second potential's proposal. 10 of the lowest paths were then tried in DFT. The record gives one that runs downhill from the gas if there is one, and otherwise the lowest, preferring those without side reactions. Each saddle has a negative curvature in DFT, and was followed down on both sides. A lower path, or another reaction altogether, may exist. Any barrier between the gas and the path's start wasn't searched for in DFT.", "clusters": "A value “on a cluster” is the slab's in HSE06-D3(BJ), plus the named method's less HSE06-D3(BJ)'s on C11H23O6Si3Y, which is cut from each structure around the reacting atoms, with H on its 9 cut bonds. A gas is its own cluster. Those runs are PySCF's, all-electron and scalar-relativistic (X2C), with density fitting and no counterpoise correction. The functionals are in x2c-TZVPPall with added diffuse functions, and the VV10 and rVV10 terms are evaluated on densities that were converged without them. Whatever the cluster leaves out, such as most of a molecule's binding by dispersion, stays the hybrid's. As a test of the cut, the change from r²SCAN+rVV10 to HSE06-D3(BJ) in the barrier differs by 0.05 eV between cluster and slab, or 6% of that value. In six other cases, ωB97M-V's values on a cluster lay a mean 0.07 eV (6%) from its values on the whole slab in our DFT code, mostly binding more, and 0.19 eV (25%) for one adsorption.", "zero_point_terms": "They are harmonic, from the vibrations of 20 atoms at and around the reacting bonds, with all the others held. Each is for r²SCAN+rVV10's own states, and needn't suit a method whose value is between others. DFT's are from central differences of 0.03 Å, which soften the turning of an X–H, so that a free H₂'s or HF's reads up to about 200i cm⁻¹. "}, "known_errors": ["This sort of step missed our check against measurements. Against 4 measured apparent activation energies, of silanes with silica's OH and of water with Al–CH₃, with zero-point terms added, r²SCAN+rVV10 was off by 0.27 eV on average (31% of their mean size), and too low in 2. On the same structures the error was 0.26 eV (30%) in HSE06-D3(BJ), 0.28 eV (33%) in rev-vdW-DF2, 0.48 eV (56%) in RPBE. Of 5 differences over 0.3 eV between those cases, r²SCAN+rVV10 had the right sign in 3, and was off by 0.45 eV (55%) on average. One reference was measured in supercritical CO₂, and one is our slope through two measured rates. No barrier of a metal precursor, or on a nitride, was checked. As a rough test of energies, one molecule's ligand exchanges in r²SCAN+rVV10 released this share of a whole cycle's measured heat, which includes the film's condensation: 72% for Al₂O₃. These checks, and any counts of repeated searches, are from calculations in our DFT code, another code. On our DFT code's structures for 81 cases, VASP's barriers and energies differed from that code's by a mean 0.016 eV in r²SCAN+rVV10 (1.4% of their mean size), by 0.009 eV or less in HSE06-D3(BJ) and RPBE (under 1%), and by 0.031 eV in rev-vdW-DF2 (3%). In the 38 quickest of 64 cases that were repeated whole, r²SCAN+rVV10's values differed by a median 0.013 eV (1%). But three of those searches ended with another path or site, and had values up to fourfold, or 1.5 eV, apart.", "In 97 random steps of this kind, searched with one potential, a second search with twice the tries found a path more than 0.1 eV lower, or one with no barrier, in 16, where barriers averaged 0.9 eV. Three slower ones hadn't ended, and neither search can find a mechanism that wasn't among its routes.", "In our DFT code, a finer k-mesh moved barriers and reaction energies by under 0.01 eV on average (under 1%), and by 0.17 eV at most.", "Energies are electronic ones, extrapolated to no smearing, with no zero-point, thermal or entropy terms and no spin–orbit coupling. They hold for this slab and coverage, and the slab's size wasn't varied for this case."], "doubts": ["Some of these results are doubtful; see the notes after them."], "reacting_bonds": {"site_and_mechanism": "at the grafted Y, with the molecule's proton passed on by an OH bonded to one Si and one Y", "bonds_to_form": ["Y112–O139", "H140–O105", "H102–C129"], "bonds_to_break": ["O139–H140", "O105–H102"], "bonds_free_to_break_or_stay": ["Y112–C126", "Y112–C127", "Y112–C129", "Y112–C130", "Y112–C131"]}, "outcome": "One saddle was found on the path. The path's largest rise is from the path's start to the products apart.", "values": [{"quantity": "barrier", "definition": "The energy of the saddle less that of the path's start.", "eV": {"r²SCAN+rVV10": 0.87, "HSE06-D3(BJ)": 0.97, "rev-vdW-DF2": 0.74, "RPBE": 0.87, "ωB97M-V on a cluster": 1.14}, "agreement": "The slab's 3 methods with dispersion span 0.23 eV, or 26% of r²SCAN+rVV10's value.", "zero_point_term_to_add_eV": {"r²SCAN+rVV10": -0.14}}, {"quantity": "saddle's energy from the gas", "definition": "The energy of the saddle less that of the reactants apart. It's negative where the saddle lies below the gas's level.", "eV": {"r²SCAN+rVV10": -0.15, "HSE06-D3(BJ)": -0.03, "rev-vdW-DF2": -0.18, "RPBE": 0.1, "ωB97M-V on a cluster": 0.16}, "agreement": "The slab's 3 methods with dispersion agree on the sign, and span 0.15 eV, or 100% of r²SCAN+rVV10's value. RPBE, without dispersion, has the opposite sign to r²SCAN+rVV10. ωB97M-V on a cluster has the opposite sign to r²SCAN+rVV10.", "zero_point_term_to_add_eV": {"r²SCAN+rVV10": -0.05}}, {"quantity": "reverse barrier", "definition": "The energy of the saddle less that of the path's end.", "eV": {"r²SCAN+rVV10": 0.33, "HSE06-D3(BJ)": 0.36, "rev-vdW-DF2": 0.28, "RPBE": 0.36, "ωB97M-V on a cluster": 0.53}, "agreement": "The slab's 3 methods with dispersion span 0.08 eV, or 24% of r²SCAN+rVV10's value.", "zero_point_term_to_add_eV": {"r²SCAN+rVV10": -0.1}}, {"quantity": "largest rise", "definition": "Each method's own largest rise from one state to a later one, between the reactants and the products, among the states that it calculated. In r²SCAN+rVV10 it's from the path's start to the products apart.", "eV": {"r²SCAN+rVV10": 1.83, "HSE06-D3(BJ)": 1.72, "rev-vdW-DF2": 1.61, "RPBE": 0.87, "ωB97M-V on a cluster": 1.8}, "agreement": "The slab's 3 methods with dispersion span 0.22 eV, or 12% of r²SCAN+rVV10's value.", "zero_point_term_to_add_eV": {"r²SCAN+rVV10": -0.09}}, {"quantity": "adsorption energy", "definition": "The energy of the path's start less that of the reactants apart. It's negative where the gas binds. The value includes a change of the surface's own, in which O105–Y112 parted. Only places near the reacting sites were searched.", "eV": {"r²SCAN+rVV10": -1.02, "HSE06-D3(BJ)": -1.0, "rev-vdW-DF2": -0.92, "RPBE": -0.77, "ωB97M-V on a cluster": -0.99}, "agreement": "The slab's 3 methods with dispersion agree on the sign, and span 0.10 eV, or 10% of r²SCAN+rVV10's value. RPBE, without dispersion, has the same sign as r²SCAN+rVV10.", "zero_point_term_to_add_eV": {"r²SCAN+rVV10": 0.09}}, {"quantity": "reaction energy", "definition": "The energy of the products apart less that of the reactants apart. It's negative where the step releases energy. The surface after was relaxed from this path's end, and may not be in its lowest form.", "eV": {"r²SCAN+rVV10": 0.81, "HSE06-D3(BJ)": 0.72, "rev-vdW-DF2": 0.7, "RPBE": -0.03, "ωB97M-V on a cluster": 0.81}, "agreement": "The slab's 3 methods with dispersion agree on the sign, and span 0.11 eV, or 14% of r²SCAN+rVV10's value.", "zero_point_term_to_add_eV": {"r²SCAN+rVV10": 0.0}}, {"quantity": "reaction energy to the lowest product found", "definition": "The same equation's energy, to the lowest product of a separate search over sites and conformers, which a learned potential proposed and DFT relaxed. No path to that product was calculated. This case's series take this value. Its route or site, before it relaxed: at the grafted Y, with the molecule's proton passed on by an OH bonded to one Si and one Y. In it O105 is bonded to H140, Si81 and Y112; Y112 is bonded to O98, O139, O105, C116, C117, C118, C113 and C114; O139 is bonded to H141 and Y112; H140 is bonded to O105.", "eV": {"r²SCAN+rVV10": -0.03, "HSE06-D3(BJ)": -0.08, "rev-vdW-DF2": -0.13, "RPBE": -1.05}, "agreement": "The slab's 3 methods with dispersion agree on the sign, and span 0.10 eV."}, {"quantity": "reaction energy before anything leaves", "definition": "The energy of the path's end less that of the reactants apart.", "eV": {"r²SCAN+rVV10": -0.48, "HSE06-D3(BJ)": -0.39, "rev-vdW-DF2": -0.47, "RPBE": -0.26, "ωB97M-V on a cluster": -0.37}, "agreement": "The slab's 3 methods with dispersion agree on the sign, and span 0.09 eV, or 19% of r²SCAN+rVV10's value. RPBE, without dispersion, has the same sign as r²SCAN+rVV10.", "zero_point_term_to_add_eV": {"r²SCAN+rVV10": 0.04}}, {"quantity": "desorption energy of what leaves", "definition": "The energy of the products apart less that of the path's end. It includes the surface's relaxation afterwards, and no barrier to it was searched for.", "eV": {"r²SCAN+rVV10": 1.29, "HSE06-D3(BJ)": 1.11, "rev-vdW-DF2": 1.16, "RPBE": 0.23, "ωB97M-V on a cluster": 1.18}, "agreement": "The slab's 3 methods with dispersion agree on the sign, and span 0.18 eV, or 14% of r²SCAN+rVV10's value. RPBE, without dispersion, has the same sign as r²SCAN+rVV10.", "zero_point_term_to_add_eV": {"r²SCAN+rVV10": -0.05}}], "rate_constants": {"about": "log₁₀ of rates in s⁻¹ over one saddle at one site, by harmonic transition-state theory. Each takes its method's energies, and r²SCAN+rVV10's quantum vibrations of the atoms that the zero-point terms cover, with those under 50 cm⁻¹ raised to that. The spread is that of the methods with dispersion. It isn't the whole error, since tunnelling, other paths, anharmonic motion and the other atoms' entropy are left out. None is given where a barrier is too low for the theory, or from a molecule that the method binds by under 3kT. They haven't been checked against measurements, and aren't rates of growth or etching.", "tables": [{"of": "From the gas over the saddle. It's for a free site and an ideal gas at 1 Torr, and holds while adsorbed molecules mostly desorb again. None is given where they would mostly fill the site. The products lie above this saddle, so the whole step can be far slower.", "rates": [{"celsius": 200, "log10_per_second": {"r²SCAN+rVV10": null, "HSE06-D3(BJ)": 3.5, "rev-vdW-DF2": 5.1, "RPBE": 2.1, "ωB97M-V on a cluster": 1.4}}, {"celsius": 300, "log10_per_second": {"r²SCAN+rVV10": 4.3, "HSE06-D3(BJ)": 3.3, "rev-vdW-DF2": 4.6, "RPBE": 2.1, "ωB97M-V on a cluster": 1.6}, "spread_in_decades": 3.0}, {"celsius": 400, "log10_per_second": {"r²SCAN+rVV10": 4.0, "HSE06-D3(BJ)": 3.1, "rev-vdW-DF2": 4.2, "RPBE": 2.2, "ωB97M-V on a cluster": 1.7}, "spread_in_decades": 2.5}]}, {"of": "From the path's start over the saddle. The molecule can desorb instead, so this doesn't rank gases by how readily they react. The products lie above this saddle, so the whole step can be far slower.", "rates": [{"celsius": 100, "log10_per_second": {"r²SCAN+rVV10": 2.6, "HSE06-D3(BJ)": 1.2, "rev-vdW-DF2": 4.3, "RPBE": 2.6, "ωB97M-V on a cluster": -1.2}, "spread_in_decades": 5.5}, {"celsius": 200, "log10_per_second": {"r²SCAN+rVV10": 4.6, "HSE06-D3(BJ)": 3.5, "rev-vdW-DF2": 6.0, "RPBE": 4.6, "ωB97M-V on a cluster": 1.6}, "spread_in_decades": 4.4}, {"celsius": 300, "log10_per_second": {"r²SCAN+rVV10": 5.9, "HSE06-D3(BJ)": 5.0, "rev-vdW-DF2": 7.0, "RPBE": 5.9, "ωB97M-V on a cluster": 3.5}, "spread_in_decades": 3.5}, {"celsius": 400, "log10_per_second": {"r²SCAN+rVV10": 6.8, "HSE06-D3(BJ)": 6.0, "rev-vdW-DF2": 7.8, "RPBE": 6.8, "ωB97M-V on a cluster": 4.7}, "spread_in_decades": 3.1}]}, {"of": "Backwards from the path's end over the saddle. The molecule can desorb instead, so this doesn't rank gases by how readily they react.", "rates": [{"celsius": 100, "log10_per_second": {"r²SCAN+rVV10": 9.0, "HSE06-D3(BJ)": 8.7, "rev-vdW-DF2": 9.7, "RPBE": 8.7, "ωB97M-V on a cluster": 6.4}, "spread_in_decades": 3.3}, {"celsius": 200, "log10_per_second": {"r²SCAN+rVV10": 9.7, "HSE06-D3(BJ)": 9.4, "rev-vdW-DF2": 10.2, "RPBE": 9.4, "ωB97M-V on a cluster": 7.6}, "spread_in_decades": 2.6}, {"celsius": 300, "log10_per_second": {"r²SCAN+rVV10": 10.1, "HSE06-D3(BJ)": 9.9, "rev-vdW-DF2": 10.5, "RPBE": 9.9, "ωB97M-V on a cluster": 8.4}, "spread_in_decades": 2.1}, {"celsius": 400, "log10_per_second": {"r²SCAN+rVV10": 10.4, "HSE06-D3(BJ)": 10.2, "rev-vdW-DF2": 10.8, "RPBE": 10.2, "ωB97M-V on a cluster": 8.9}, "spread_in_decades": 1.9}]}]}, "notes": ["HSE06-D3(BJ)'s exact exchange is on VASP's coarser grid (PRECFOCK = Fast). "], "states": {"about": "All of these are r²SCAN+rVV10's, unless a key names another method. An atom's number is its place in the cell, and a bonded neighbour is any atom within about 1.3 times the sum of the covalent radii, which at a saddle can be a mere contact. Energies count from the surface before the step, with any arriving gas far away. An imaginary wavenumber is from DFT's curvature along a direction that the optimiser's model gave, so its size is roughly a lower limit. Stiff vibrations are the harmonic ones above 1300 cm⁻¹, of the atoms around the reacting bonds alone. A slab's gap and edges are those of the whole thin slab at its k-points, surface states and underside included, so they aren't the material's own. Where a molecule has no bound empty level, its LUMO is a state of its box. The dipole is the whole cell's, and is positive where its positive end is on top. Bader's charges are from VASP's smooth valence density, in basins that critic2 found, and in tests lay up to 0.23 e from those of our DFT code (about 6% of Si's, and 10% of H's). Bader's charges are left out where their basins were doubtful, and on a slab with covalent bonds between like atoms, where their signs can mislead. Hirshfeld's are on another scale, and are usually several times smaller. ", "in_order": [{"state": "the surface before the step", "is": "a minimum", "lengths_Å": {"H102–C129": 4.4, "O105–H102": 0.98, "Y112–C126": 2.66, "Y112–C127": 2.73, "Y112–C129": 2.69, "Y112–C130": 2.62, "Y112–C131": 2.61}, "bonded_neighbours_Å": {"H102": "O105 0.98", "O105": "H102 0.98, Si81 1.67, Y112 2.47", "Y112": "O98 2.21, O105 2.47, 10 C at 2.61 to 2.73", "C126": "H132 1.08, C127 1.41, C131 1.42, Y112 2.66", "C127": "C126 1.41, C129 1.41, C128 1.50, Y112 2.73", "C129": "H136 1.08, C127 1.41, C130 1.42, Y112 2.69", "C130": "H137 1.08, C131 1.41, C129 1.42, Y112 2.62", "C131": "H138 1.08, C130 1.41, C126 1.42, Y112 2.61"}, "hirshfeld_charges_e": {"H102": 0.15, "O105": -0.25, "C126": -0.1, "C127": -0.03, "C129": -0.1, "C130": -0.1, "C131": -0.1}, "gap_eV": {"r²SCAN+rVV10": 3.89, "HSE06-D3(BJ)": 4.5}, "band_edges_from_the_vacuum_eV": {"r²SCAN+rVV10": {"highest_filled": -5.37, "lowest_empty": -1.48}, "HSE06-D3(BJ)": {"highest_filled": -5.79, "lowest_empty": -1.29}}, "dipole_e_Å": 0.04}, {"state": "the arriving gas", "is": "a molecule of H₂O", "lengths_Å": {"O139–H140": 0.96}, "stiff_vibrations_per_cm": [1629, 3778, 3882], "bonded_neighbours_Å": {"O139": "H140 0.96, H141 0.96", "H140": "O139 0.96"}, "bader_charges_e": {"O139": -1.25, "H140": 0.62}, "hirshfeld_charges_e": {"O139": -0.31, "H140": 0.15}, "homo_lumo_gap_eV": {"r²SCAN+rVV10": 7.19, "HSE06-D3(BJ)": 7.95}}, {"state": "the path's start", "is": "a minimum", "energy_eV": -1.02, "lengths_Å": {"Y112–O139": 2.35, "H140–O105": 1.74, "H102–C129": 4.09, "O139–H140": 0.98, "O105–H102": 0.96, "Y112–C126": 2.65, "Y112–C127": 2.71, "Y112–C129": 2.69, "Y112–C130": 2.65, "Y112–C131": 2.63}, "bonded_neighbours_Å": {"H102": "O105 0.96", "O105": "H102 0.96, Si81 1.65", "Y112": "O98 2.19, O139 2.35, 10 C at 2.63 to 2.71", "C126": "H132 1.08, C131 1.42, C127 1.42, Y112 2.65", "C127": "C129 1.41, C126 1.42, C128 1.50, Y112 2.71", "C129": "H136 1.08, C127 1.41, C130 1.42, Y112 2.69", "C130": "H137 1.08, C131 1.41, C129 1.42, Y112 2.65", "C131": "H138 1.08, C130 1.41, C126 1.42, Y112 2.63", "O139": "H141 0.97, H140 0.98, Y112 2.35", "H140": "O139 0.98"}, "hirshfeld_charges_e": {"H102": 0.18, "O105": -0.24, "C126": -0.1, "C127": -0.04, "C129": -0.1, "C130": -0.1, "C131": -0.1, "O139": -0.24, "H140": 0.12}, "gap_eV": {"r²SCAN+rVV10": 3.99, "HSE06-D3(BJ)": 4.54}, "dipole_e_Å": 0.15, "other_bonds_since_the_reactants": "O105–Y112 parted"}, {"state": "the saddle", "is": "a saddle", "energy_eV": -0.15, "lengths_Å": {"Y112–O139": 2.22, "H140–O105": 1.44, "H102–C129": 1.27, "O139–H140": 1.05, "O105–H102": 1.4, "Y112–C126": 2.75, "Y112–C127": 2.96, "Y112–C129": 2.96, "Y112–C130": 2.82, "Y112–C131": 2.69}, "angles_deg": {"H140–O139–Y112": 103, "C126–Y112–O139": 95, "C127–Y112–O139": 73, "C129–Y112–O139": 81, "C130–Y112–O139": 110, "C131–Y112–O139": 121, "O139–H140–O105": 164, "H102–O105–H140": 90, "O105–H102–C129": 165, "Y112–C129–H102": 72}, "imaginary_wavenumber_per_cm": 692, "bonded_neighbours_Å": {"H102": "C129 1.27", "O105": "Si81 1.59", "Y112": "O98 2.14, O139 2.22, 10 C at 2.61 to 2.96", "C126": "H132 1.08, C127 1.38, C131 1.45, Y112 2.75", "C127": "C126 1.38, C129 1.47, C128 1.49, Y112 2.96", "C129": "H136 1.10, H102 1.27, C130 1.46, C127 1.47, Y112 2.96", "C130": "H137 1.08, C131 1.38, C129 1.46, Y112 2.82", "C131": "H138 1.08, C130 1.38, C126 1.45, Y112 2.69", "O139": "H141 0.98, H140 1.05, Y112 2.22", "H140": "O139 1.05"}, "hirshfeld_charges_e": {"H102": 0.06, "O105": -0.32, "C126": -0.08, "C127": 0.02, "C129": -0.09, "C130": -0.05, "C131": -0.07, "O139": -0.28, "H140": 0.1}, "gap_eV": {"r²SCAN+rVV10": 3.55, "HSE06-D3(BJ)": 4.3}, "dipole_e_Å": 0.7, "other_bonds_since_the_reactants": "O105–Y112 parted"}, {"state": "the path's end", "is": "a minimum", "energy_eV": -0.48, "lengths_Å": {"Y112–O139": 2.08, "H140–O105": 1.01, "H102–C129": 1.11, "O139–H140": 1.56, "O105–H102": 2.38, "Y112–C126": 2.86, "Y112–C127": 3.0, "Y112–C129": 3.01, "Y112–C130": 2.86, "Y112–C131": 2.81}, "bonded_neighbours_Å": {"H102": "C129 1.11", "O105": "H140 1.01, Si81 1.60", "Y112": "O139 2.08, O98 2.16, 9 C at 2.59 to 3.00", "C126": "H132 1.08, C127 1.36, C131 1.46, Y112 2.86", "C127": "C126 1.36, C128 1.48, C129 1.50, Y112 3.00", "C129": "H136 1.10, H102 1.11, C130 1.50, C127 1.50", "C130": "H137 1.08, C131 1.36, C129 1.50, Y112 2.86", "C131": "H138 1.08, C130 1.36, C126 1.46, Y112 2.81", "O139": "H141 0.97, Y112 2.08", "H140": "O105 1.01"}, "hirshfeld_charges_e": {"H102": 0.06, "O105": -0.31, "C126": -0.06, "C127": 0.04, "C129": -0.06, "C130": -0.04, "C131": -0.04, "O139": -0.38, "H140": 0.1}, "gap_eV": {"r²SCAN+rVV10": 2.89, "HSE06-D3(BJ)": 3.66}, "dipole_e_Å": 0.9, "other_bonds_since_the_reactants": "O105–Y112 parted"}, {"state": "the surface after the step", "is": "a minimum", "lengths_Å": {"Y112–O139": 2.06, "H140–O105": 1.0, "O139–H140": 1.64}, "stiff_vibrations_per_cm": [3062, 3682], "bonded_neighbours_Å": {"O105": "H140 1.00, Si81 1.59", "Y112": "O139 2.06, O98 2.17, O69 2.55, C118 2.61, C113 2.61, C117 2.63, C114 2.64, C116 2.66, Si74 2.97", "O139": "H141 0.97, Y112 2.06", "H140": "O105 1.00"}, "hirshfeld_charges_e": {"O105": -0.32, "O139": -0.4, "H140": 0.1}, "gap_eV": {"r²SCAN+rVV10": 4.16, "HSE06-D3(BJ)": 4.89}, "band_edges_from_the_vacuum_eV": {"r²SCAN+rVV10": {"highest_filled": -6.01, "lowest_empty": -1.85}, "HSE06-D3(BJ)": {"highest_filled": -6.46, "lowest_empty": -1.57}}, "dipole_e_Å": 0.04, "other_bonds_since_the_reactants": "O69–Y112 formed, and O105–Y112 parted"}, {"state": "the leaving gas", "is": "a molecule of C₆H₈", "lengths_Å": {"H102–C129": 1.1}, "bonded_neighbours_Å": {"H102": "C129 1.10", "C126": "H132 1.08, C127 1.35, C131 1.46", "C127": "C126 1.35, C128 1.49, C129 1.50", "C129": "H136 1.10, H102 1.10, C130 1.50, C127 1.50", "C130": "H137 1.08, C131 1.35, C129 1.50", "C131": "H138 1.08, C130 1.35, C126 1.46"}, "hirshfeld_charges_e": {"H102": 0.06, "C126": -0.07, "C127": 0.01, "C129": -0.07, "C130": -0.06, "C131": -0.06}, "homo_lumo_gap_eV": {"r²SCAN+rVV10": 3.95, "HSE06-D3(BJ)": 4.77}}]}, "structures": {"about": "Positions in Å of the reacting groups and the atoms that hold them, with the vacuum along +z. The slab is periodic in its plane, so two bonded atoms may be printed a cell apart. The minima and saddles are r²SCAN+rVV10's.", "the path's start": "Si81 5.10 12.33 12.76; H102 5.80 11.78 14.79; O105 4.99 11.70 14.28; Y112 1.27 10.61 15.92; C126 1.81 11.59 18.32; C127 2.88 12.08 17.53; C128 4.33 11.79 17.73; C129 2.33 12.99 16.59; C130 0.93 13.08 16.82; C131 0.61 12.22 17.89; H132 1.90 10.89 19.14; H133 4.69 12.24 18.66; H134 4.92 12.21 16.92; H135 4.54 10.72 17.79; H136 2.89 13.54 15.85; H137 0.24 13.72 16.29; H138 -0.37 12.08 18.32; O139 3.42 9.80 15.43; H140 3.97 10.51 15.03; H141 3.70 9.00 14.96", "the saddle": "Si81 5.01 12.35 12.84; H102 4.10 12.36 15.31; O105 4.79 11.71 14.28; Y112 1.86 10.68 15.75; C126 2.78 11.68 18.15; C127 3.96 11.87 17.46; C128 5.27 11.20 17.69; C129 3.73 12.87 16.42; C130 2.35 13.32 16.61; C131 1.79 12.60 17.64; H132 2.64 10.98 18.96; H133 5.96 11.89 18.19; H134 5.73 10.91 16.75; H135 5.16 10.32 18.32; H136 4.48 13.66 16.28; H137 1.87 14.11 16.05; H138 0.78 12.71 18.02; O139 3.78 9.68 15.23; H140 4.31 10.44 14.75; H141 4.16 8.85 14.88", "the path's end": "Si81 5.05 12.31 12.84; H102 3.23 12.85 15.52; O105 4.97 11.74 14.32; Y112 1.59 10.48 15.74; C126 2.33 11.61 18.26; C127 3.40 12.05 17.54; C128 4.83 11.67 17.69; C129 2.91 13.07 16.55; C130 1.44 13.14 16.79; C131 1.12 12.31 17.82; H132 2.37 10.88 19.07; H133 5.41 12.53 18.01; H134 5.24 11.35 16.73; H135 4.95 10.87 18.42; H136 3.38 14.05 16.74; H137 0.77 13.81 16.27; H138 0.14 12.18 18.26; O139 3.54 9.86 15.32; H140 4.39 10.96 14.62; H141 3.99 9.07 14.98"}, "notes_on_the_results": {"doubts": ["This path's product lies 0.8 eV above the lowest that was found in r²SCAN+rVV10, so the rise to it is this path's alone, and the step's may be far lower."]}, "run_times": ["search for the lowest product with the learned potential PET-MAD and D3(BJ), 2 runs (141 to 152 atoms): 356 to 933 s each on 16 vCPUs (AMD EPYC, Intel Xeon).", "first guesses at the step's saddles with the learned potential PET-MAD and D3(BJ), 2 runs (141 to 152 atoms): 652 to 761 s each on 16 vCPUs (AMD EPYC).", "relaxations with a learned potential, and not DFT, 3 runs (127 to 141 atoms): 54 to 65 s each on one shared H100.", "checks of the proposed structures with the learned potential PET-MAD and D3(BJ), 3 runs (141 to 152 atoms): 106 to 512 s each on 8 vCPUs (AMD EPYC).", "search for the step's paths with the learned potential PET-MAD and D3(BJ) (141 atoms): 11,977 s on 16 vCPUs (AMD EPYC).", "searches for saddles and their ends with a learned potential, and not DFT, 3 runs (141 atoms): 30 to 403 s each on one shared H100.", "single points of a molecule or a capped cluster in HSE06-D3(BJ), ωB97M-V, r²SCAN+rVV10, in a triple-zeta basis, in PySCF, 4 runs (41 to 44 atoms): 471 to 617 s each on 32 vCPUs (AMD EPYC, Intel Xeon).", "single points of a molecule or a capped cluster in HSE06-D3(BJ), ωB97M-V, r²SCAN+rVV10, in a triple-zeta basis, in PySCF, 2 runs (3 to 14 atoms): 15 to 63 s each on 8 vCPUs (AMD EPYC, Intel Xeon).", "single points of a molecule or a capped cluster in HSE06-D3(BJ), ωB97M-V, r²SCAN+rVV10, in a triple-zeta basis, in PySCF (30 atoms): 1,138 s on 16 vCPUs (AMD EPYC)."]}